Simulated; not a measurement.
{"formula": "TmFe6Ga6", "space_group": "Immm", "property": "electric field gradients and quadrupole couplings", "method": {"name": "r²SCAN", "program": "our DFT code", "known_error": "In our tests on 74 crystals, none a known magnet or with a U, 83 quadrupole couplings lay typically 10% from the measured ones, but small ones can be far off, and in four salts with nearly degenerate d orbitals Fe's Mössbauer splittings were mostly 1.6 to 3 times too large."}, "notes": ["The gradients are for atoms at rest. Vzz is the tensor's principal value of largest size. A coupling is the size of eQVzz/h, for the isotope's tabulated quadrupole moment Q (Stone, IAEA, INDC(NDS)-0833, 2021). A site's number counts its element's sites in the structure's order.", "The gradients are those of the magnetic state, whose order, uneven filling of the orbitals or slight distortion can give a site a gradient or an asymmetry that the structure's symmetry forbids. Where it makes a site's atoms differ, the largest is given. An NQR line leaves out the hyperfine field of that order, which would split it.", "In our tests on five metals of lanthanides with 4f in the core, each relaxed in both codes, our DFT code's and VASP's gradients at atoms other than the lanthanide and Pt differed by up to a quarter, and small ones and their asymmetries by more.", "Any hyperfine field from the 4f moments of Tm is left out.", "The remaining notes are on the crystal's structure and ground state.", "Tm is calculated as trivalent, with its 4f electrons held in the core, so their moment and levels are left out. Its PAW file is pslibrary's, regenerated with an added f projector that was set by agreement with VASP.", "r²SCAN can give a metal moments that are too large, or that the real one lacks, and can choose the wrong order."], "caution": "Some of these results are doubtful; see the notes after them.", "values": {"sites": {"Tm": {"Vzz_1e21_V_per_m2": null}, "Fe1": {"Vzz_1e21_V_per_m2": -6.03, "asymmetry": 0.8}, "Fe2": {"Vzz_1e21_V_per_m2": -5.58, "asymmetry": 0.76}, "Ga1": {"Vzz_1e21_V_per_m2": 6.06, "asymmetry": 0.26, "Vzz_axis": "along b (along its bonds to Ga and Tm)", "isotope": "69Ga", "quadrupole_coupling_size_MHz": 25.1, "highest_NQR_line_MHz": 12.7}, "Ga2": {"Vzz_1e21_V_per_m2": -11.0, "asymmetry": 0.76, "Vzz_axis": "along b", "isotope": "69Ga", "quadrupole_coupling_size_MHz": 45.4, "highest_NQR_line_MHz": 24.8}, "Ga3": {"Vzz_1e21_V_per_m2": -11.1, "asymmetry": 0.67, "Vzz_axis": "along b", "isotope": "69Ga", "quadrupole_coupling_size_MHz": 45.9, "highest_NQR_line_MHz": 24.6}}}, "structure": {"cell": {"a": 4.998, "b": 8.512, "c": 8.594}, "sites": [["Tm", "2a", 0, 0, 0], ["Fe", "4h", 0, 0.258, 0.5], ["Fe", "8k", 0.25, 0.25, 0.25], ["Ga", "4g", 0, 0.3328, 0], ["Ga", "4i", 0, 0, 0.3447], ["Ga", "4j", 0.5, 0, 0.1854]], "relaxed_in": "r²SCAN", "starting_structure": "a calculated one from the Materials Project"}, "ground_state": {"method": "r²SCAN", "program": "our DFT code", "energy_above_hull_meV_per_atom": 0, "magnetic_order_without_4f_moments": "ferromagnetic"}, "notes_on_the_results": {"notes": ["In 10²¹ V/m², Vzz comes out as −7.45 (asymmetry 0.22) at Tm. That isn't given as a value, since the 4f electrons are frozen as a round shell, which leaves out their own gradient.", "By Löwdin's projections, Ga1's p orbital along the axis of Vzz holds 0.73 electrons, and the two across it 0.84 each on average; Ga2's p orbital along the axis of Vzz holds 1.00 electrons, and the two across it 0.70 each on average; Ga3's p orbital along the axis of Vzz holds 1.01 electrons, and the two across it 0.75 each on average. These counts move charge from anions to cations, so they compare only between sites with like neighbours, and to about 0.03 electron. In our tests such counts followed large changes of a gradient, but not always those of about 10%.", "At Fe1 and Fe2, a coarser mesh of k-points may change the gradient by up to a quarter, or by 0.04 × 10²¹ V/m² where it is small.", "Where the asymmetry is near 1, Vzz's sign and axis say little."]}, "run_times": {"this_property": ["Our DFT code, r²SCAN single point with electric field gradients, 2 runs (13 atoms, spin-polarised): 31 s (500 k-points) and 81 s (1,215 k-points) on 16 vCPUs (AMD EPYC).", "Our DFT code, r²SCAN single point (13 atoms, 576 k-points, spin-polarised): 55 s on 16 vCPUs (AMD EPYC).", "Together these used 45 vCPU-minutes."]}}